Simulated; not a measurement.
{"material": "amorphous Sn₇₅Zr₁₁In₉Zn₅ oxide", "nominal_atomic_percent": {"In": 3.1, "O": 65.58, "Sn": 25.82, "Zn": 1.72, "Zr": 3.79}, "how_its_cells_were_made": "The learned potential PET-MAD-S 1.6 cooled 6 melts of about 100 atoms (starting temperature 3300 to 4000 K) at 72 to 260 K/ps, with its pressure corrected to DFT's, to 45% of their starting temperature, and then to 300 K in a few ps. VASP, in r²SCAN+rVV10 without spin, then relaxed each glass's atoms and volume at 0 K. Springs kept the hot anions from pairing. So fast a quench leaves more disorder than a real glass has, and the composition may really crystallise or unmix.", "cell": "Number 2 of 6. One cell's values scatter about the glass's.", "atoms_in_the_cell": {"In": 4, "O": 67, "Sn": 26, "Zn": 1, "Zr": 4}, "structure": {"method": "A learned potential's quench, last relaxed in r²SCAN+rVV10 by our DFT code.", "cubic_cell_side_angstrom": 11.014, "positions_angstrom": {"In": [[5.99, 7.26, 2.53], [7.09, 4.85, 0.01], [0.45, 8.23, 10.23], [7.69, 4.12, 6.68]], "O": [[10.73, 1.66, 5.1], [8.09, 6.6, 1.96], [8.84, 3.93, 4.93], [7.41, 8.86, 3.12], [10.76, 10.06, 6.78], [4.83, 8.66, 1.39], [10.75, 2.65, 2.85], [9.47, 4.95, 7.98], [1.2, 7.43, 3.6], [3.48, 5.25, 10.09], [4.78, 6.68, 6.99], [8.65, 1.23, 9.99], [3.5, 3.08, 8.02], [5.1, 3.2, 3.18], [6.98, 1.76, 4.4], [8.77, 3.7, 10.53], [5.05, 8.15, 4.36], [9.61, 8.36, 9.02], [5.68, 3.89, 6.2], [10.8, 10.3, 10.03], [9.95, 10.04, 1.95], [6.62, 10.7, 9.5], [7.78, 6.28, 6.46], [7.53, 6.34, 9.7], [3.9, 6.3, 2.6], [6.18, 2.72, 0.56], [10.72, 1.28, 8.05], [0.72, 3.84, 8.88], [4.86, 0.2, 4.3], [5.49, 1.07, 6.97], [2.59, 3.11, 0.16], [8.34, 10.66, 7.62], [6.77, 9.43, 5.73], [7.86, 8.99, 11.01], [8.58, 2.41, 7.39], [2.01, 8.76, 0.6], [3.41, 3.14, 5.18], [2.45, 8.3, 5.94], [0.98, 0.38, 2.08], [3.47, 0.7, 1.25], [0.51, 6.29, 9.54], [2.46, 6.05, 7.63], [1.59, 4.41, 3.2], [10.26, 5.53, 3.68], [0.0, 2.16, 10.88], [5.64, 6.22, 0.64], [10.6, 7.1, 6.6], [10.67, 7.67, 1.37], [2.22, 0.4, 6.93], [8.69, 1.46, 1.98], [0.94, 4.34, 6.1], [1.66, 8.8, 8.53], [4.31, 7.83, 9.67], [1.98, 6.13, 0.88], [6.2, 3.65, 9.26], [8.83, 10.97, 4.65], [7.93, 3.99, 2.11], [4.69, 1.45, 9.74], [2.85, 9.37, 3.2], [6.59, 6.06, 4.21], [3.38, 5.72, 4.98], [10.87, 4.7, 0.89], [6.33, 0.23, 2.18], [6.87, 8.25, 7.99], [2.24, 0.57, 9.61], [4.37, 9.82, 7.77], [0.23, 9.82, 4.11]], "Sn": [[8.62, 6.91, 8.17], [4.23, 3.43, 9.9], [3.7, 0.89, 8.06], [3.17, 7.59, 4.17], [10.94, 3.67, 4.57], [10.24, 0.63, 3.27], [5.14, 2.09, 5.16], [0.49, 8.62, 5.67], [8.3, 5.32, 3.57], [6.71, 1.7, 9.89], [9.54, 0.75, 6.45], [6.34, 10.19, 7.55], [0.99, 9.3, 2.28], [6.25, 7.42, 5.85], [0.94, 10.72, 8.32], [3.54, 4.41, 3.48], [3.38, 7.98, 7.85], [9.72, 3.03, 1.17], [0.47, 5.54, 7.61], [6.92, 10.6, 4.08], [1.74, 1.25, 0.4], [0.57, 5.99, 2.28], [6.8, 2.22, 2.39], [8.77, 8.49, 1.67], [1.43, 4.73, 10.53], [8.78, 10.2, 9.62]], "Zn": [[6.31, 7.85, 9.96]], "Zr": [[9.91, 2.87, 9.0], [3.72, 7.13, 0.43], [4.35, 10.45, 2.32], [3.73, 4.69, 6.7]]}}, "density": {"method": "The volume that VASP's r²SCAN+rVV10 gave after the learned potential's quench.", "known_error": "It was 4% from the measured density (root mean square) in 45 oxide glasses and dense films.", "g_per_cm3": 6.27}, "thermal_conductivity": {"method": "Calculated by the harmonic theory of Allen and Feldman, in r²SCAN+rVV10 without spin, by our plane-wave PAW DFT code. That relaxed the cell's atoms again at its volume, to 0.003 eV/Å, and found its force constants by perturbation theory, at 500 eV and Γ. They were interpolated to 4×4×4 wavevectors, with the long-ranged forces of the Born charges. A mode's diffusivity sums its couplings to the others by the heat flux, and we gave that sum's delta function a Gaussian's standard deviation of 1.1 meV, which is four spacings of the lower half of the modes. The modes have Bose–Einstein statistics, and the structure is frozen at every temperature. Anharmonicity, the long free paths of sound waves, any electrons' heat and a film's interfaces are left out.", "known_error": "It usually reads low, and it failed its check on films. For about 55 bulk oxide glasses at room temperature, it gave a median 0.8 of the measured value, and 0.65 to 1.1 for eight in ten. About a quarter of those were measured as diffusivities, which we multiplied by our own heat capacities. For 19 oxide and nitride films the median was 0.8 too, but that range was 0.5 to 1.6, and it predicted the changes between one laboratory's films no better than assuming none. In–Zn and In–Ga–Zn oxides read 0.45 to 0.75, and no oxide of Hf or Zr could be checked. Other temperatures are nearly unchecked, and the cold values can be much lower still, as Si₃N₄'s was at 100 K.", "at_300_k_w_per_m_k": 0.794, "along_x_y_and_z_at_300_k_w_per_m_k": [0.805, 0.798, 0.778], "by_temperature_w_per_m_k": {"100 K": 0.414, "150 K": 0.563, "200 K": 0.668, "250 K": 0.742, "300 K": 0.794, "400 K": 0.858, "500 K": 0.893, "600 K": 0.914}}, "dielectric_response": {"method": "Perturbation theory in r²SCAN+rVV10 by our DFT code, on a shifted 2×2×2 mesh, with the ions' part from the harmonic modes at Γ. One soft mode can dominate that part in a cell.", "known_error": "These weren't themselves checked against measurements. In 356 oxide cells both constants were a median 2% above those of a method in VASP, whose static constant erred by about 25% against measured oxides. That one was 1.6 to 1.8 times too high for five of nine films with much La or Zr, and only 0.4 to 0.6 of the four highest measured constants, those of Nb₂O₅, SrTa₂O₆, LaLuO₃ and a bismuth borate.", "electronic_dielectric_constant": 4.23, "static_dielectric_constant": 13.7, "mean_born_charges_e": {"In": 3.37, "O": -2.12, "Sn": 4.09, "Zn": 2.34, "Zr": 5.05}}, "notes_on_the_results": {"remarks": ["1 of the 6 melts showed Bragg peaks at first, and ended amorphous only when cooled again, faster."]}, "run_times": ["r²SCAN+rVV10 relaxation, perturbation theory with a field and Allen–Feldman sums in our DFT code (102 atoms): 581 s on 16 vCPUs (AMD EPYC)."]}